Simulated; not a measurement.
{"formula": "MnInO3", "space_group": "P6_3cm", "property": "vacancy", "of": {"defect": "Mn vacancy", "charge": 0}, "method": {"name": "r²SCAN+U (U = 1.7 eV on Mn) supercell, relaxed in a fixed cell", "program": "dft", "known_error": ""}, "notes": ["It is in a ferrimagnetic supercell of 90 atoms that repeats every 10.2 Å.", "With a U, the energy of elemental Mn has a shift that is fitted to measured formation enthalpies.", "In the compound the chemical potential of Mn is at most its element's, and wherever it is lower, the vacancy costs less by as much.", "Only the neutral defect was calculated, though in a crystal with a gap a charged one may cost less.", "The remaining notes are on the crystal's structure and ground state.", "In our tests on oxides, the gap in r²SCAN with a U missed measured ones by 0.5 eV on average, and was about as often too wide as too narrow.", "r²SCAN+U can choose the wrong magnetic order, or give one to a crystal that really has none."], "structure": {"cell": {"a": 5.912, "c": 11.477}, "sites": [["Mn", "6c", 0.3347, 0, 0], ["In", "2a", 0, 0, 0.228], ["In", "4b", "1/3", "2/3", 0.2634], ["O", "2a", 0, 0, 0.026], ["O", "4b", "1/3", "2/3", 0.4831], ["O", "6c", 0.3097, 0, 0.8348], ["O", "6c", 0.3591, 0, 0.1646]], "relaxed_in": "r²SCAN+U (U = 1.7 eV on Mn)", "starting_structure": "a calculated one from the Materials Project"}, "values": {"formation_energy_with_its_atom_put_in_its_element_eV": 6.77, "element_as": "Mn's fitted energy", "change_of_net_moment_muB": 1.0}, "ground_state": {"method": "r²SCAN+U", "program": "dft", "energy_above_hull_meV_per_atom": 0, "magnetic_order": "ferrimagnetic"}, "notes_on_the_results": {"notes": ["A magnetic order or a slight distortion makes its Mn atoms unlike, and this is the cheapest that was calculated.", "Relaxing moves the nearest atoms: 5 O by 0.05 to 0.48 Å outwards. The distances that shorten by 0.4 Å or more, to under 3.6 Å, are 3 Mn–O from 3.95 to 3.48 Å and 3 O–O from 3.44 to 2.93 Å.", "The crystal's gap in r²SCAN+U is 1.18 eV, and the vacancy leaves 3.0 empty states in it, about 0.7 eV above the valence band.", "If Mn's charge in the crystal is +3, as was assumed, its vacancy leaves three holes. A U can hold them on single atoms, so relaxations were started with them on chosen atoms, and with none chosen. In the lowest, they go partly to 3 Mn at 3.4 Å from the empty site. The moment within those atoms' spheres is 2.7 to 2.8 μB, against 3.3 in the crystal. Of the three starts, two ended in that state. The start with none chosen ended with them on no single atom with a U, 0.03 eV higher. No start put a lone hole on a single anion. Other placements may be lower.", "A learned potential (PET-OMat) gave DFT its first guesses, and found no other low minimum by pushing the atoms around this vacancy. Four further starting structures for DFT, on one of the sites, had a new bond between two of the vacancy's anions, or one anion moved into the empty site. Those gave no clearly lower form. Also relaxed: another Mn, 0.04 eV higher (its largest move is O's 1.79 Å and its shortest new contact is Mn–O at 1.97 Å); a third Mn, 0.04 eV higher (its largest move is O's 1.79 Å and its shortest new contact is Mn–O at 1.97 Å); Mn from a starting structure with bonded anions, 1.20 eV higher (its largest move is O's 1.01 Å, its shortest new contact is O–O at 1.47 Å and its highest filled level lies about 0.3 eV above the valence band).", "The remaining notes are on the crystal's structure and ground state.", "The crystal's relaxation began in space group P-3c1 with 30 atoms in the primitive cell, and didn't keep that symmetry."]}, "run_times": {"this_property": ["The learned potential PET-OMat, relaxations of a supercell with a vacancy (89 atoms, 3 defect positions): 2.1 min on 16 vCPUs (AMD EPYC).", "r²SCAN+U relaxation in a fixed cell, 22 runs (8 k-points, spin-polarised): from 49 s (90 atoms, 5 steps) to 13 min (89 atoms, 20 steps) on 16 vCPUs, summing to 2.3 h.", "r²SCAN+U single point, 5 runs (spin-polarised): from 32 s (30 atoms, 24 k-points) to 7.2 min (89 atoms, 3×3×3 k-mesh) on 16 vCPUs, summing to 15 min.", "Together these used 41 vCPU-hours.", "Its runs, timed or not, include those on the perfect crystal, but not any shared ones behind its element's energy."]}}